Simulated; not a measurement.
{"formula": "Ni3Pt", "space_group": "Pm-3m", "property": "dilute substitutional solute", "of": {"solute": "Fe"}, "method": {"name": "r²SCAN supercell, relaxed in a fixed cell and corrected for its strain", "program": "dft", "known_error": "In pure non-magnetic metals, plain r²SCAN missed 22 measured heats of solution by 0.13 eV on average and up to 0.5, 32 changes of volume by 0.6 Å³ and up to 3.8, with transition metals' the worst, and 18 bindings with a vacancy by 0.07 eV and up to 0.2, and all three heats at saturation were 0.3 to 0.7 eV too high; no compound was checked; no magnet was checked in this functional."}, "notes": ["One atom of Fe took the place of one of Ni or Pt in a ferromagnetic supercell of 64 atoms that repeats every 10.2 Å, and the atoms were relaxed in the fixed cell. Each of two unlike sites was calculated.", "No site between the atoms was calculated. Each relaxation kept its starting symmetry, so a lower form with less would have been missed. Zero-point motion and the entropy of vibrations are left out.", "The values leave out spin–orbit coupling.", "The remaining notes are on the crystal's structure and ground state.", "r²SCAN can give a metal moments that are too large, or that the real one lacks, and can choose the wrong order."], "values": {"replaces": "Ni", "heat_of_solution_from_its_element_eV": -0.65, "chemical_potential_of_the_replaced_atom_for_that_heat_from_its_element_eV": -0.05, "heat_of_solution_at_saturation_eV": 0.01, "change_of_volume_Å3_per_solute_atom": 1.6, "solute_moment_μB": 3.3}, "structure": {"cell": {"a": 3.623}, "sites": [["Ni", "3c", 0, 0.5, 0.5], ["Pt", "1a", 0, 0, 0]], "relaxed_in": "r²SCAN", "starting_structure": "a calculated one from the Materials Project"}, "ground_state": {"method": "r²SCAN", "program": "dft", "energy_above_hull_meV_per_atom": 0, "magnetic_order": "ferromagnetic"}, "notes_on_the_results": {"notes": ["Its heat of solution on Ni is −0.65 eV, counted from ferromagnetic bcc Fe (space group Im-3m), so dissolving it gives off heat. That is for the growth of the host that favours the solute most, with a chemical potential, counted from the element at 0 K, of −0.05 eV for Ni, in equilibrium with solid NiPt from the Materials Project. It would be −0.45 eV on Pt, in the growth that favours each. So those differences aren't site preferences. In a growth in which the host is poorest in Ni, the Fe prefers the site of Ni to that of Pt by 0.34 eV. In a growth in which the host is poorest in Pt, the Fe prefers the site of Ni to that of Pt by 0.16 eV. At saturation the heat on Ni is 0.01 eV, with chemical potentials, counted from the elements at 0 K, of −0.64 eV for Fe and −0.03 eV for Ni, in equilibrium with solid FeNi₂Pt from Alexandria. That heat depends on how stable solid FeNi₂Pt really is, for which only a predicted structure was used. With little or no cost even then, it may dissolve far beyond the dilute limit, or form a compound that isn't listed. r²SCAN puts the magnetic metal Fe too low in energy beside many of its compounds, so a heat that is counted from it may be some tenths of an eV too high, above all where the solute loses its moment.", "Relaxing moves the nearest atoms: 8 Ni by under 0.01 Å on average; 4 Pt by 0.01 Å inwards on average. By the cell's stress and the host's bulk modulus, each atom of Fe would swell the crystal by 1.6 Å³, or 13% of a mean atom's volume. The Fe has a moment of 3.26 μB, along the host's. It changes the crystal's net moment by +1.96 μB."]}, "run_times": {"this_property": ["Choice of a supercell: 4 s on 16 vCPUs (AMD EPYC).", "r²SCAN single point, 3 runs (4 atoms, 3,456 k-points, spin-polarised): 12 to 16 s each on 4 vCPUs (AMD EPYC), summing to 44 s.", "r²SCAN single point, 6 runs (64 atoms, spin-polarised): from 40 s (3×3×3 k-mesh) to 9.1 min (6×6×6 k-mesh) on 16 vCPUs (AMD EPYC), summing to 18 min.", "r²SCAN relaxation in a fixed cell, 4 runs (64 atoms, 3×3×3 k-mesh, spin-polarised): from 71 s (4 steps) to 2.2 min (6 steps) on 16 vCPUs (AMD EPYC), summing to 6.2 min.", "Together these used 6.5 vCPU-hours.", "Its runs, timed or not, include those on the perfect crystal, but not any shared ones behind its elements' energies and its competing phases."]}}